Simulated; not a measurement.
{"formula": "PbS", "space_group": "Fm-3m", "property": "an insulator's onset of absorption, refractive index and limiting solar efficiency", "method": {"name": "an absorption spectrum, starting from the crystal as relaxed in r²SCAN+rVV10", "program": "dft", "settings": {"gap": "G0W0", "wavelength": 589, "thickness": 500}, "run_in": "r²SCAN+rVV10", "by_quantity": ["optical gap: r²SCAN+rVV10 with independent particles and G₀W₀'s gap, where absorption reaches 1 per μm", "band gap: G₀W₀ from r²SCAN", "birefringence: r²SCAN+rVV10 with independent particles and G₀W₀'s gap, at long wavelengths; in size", "electronic permittivity: r²SCAN+rVV10 with independent particles and G₀W₀'s gap", "refractive index: r²SCAN+rVV10 with independent particles and G₀W₀'s gap, at long wavelengths"], "in_general": "Direct transitions are summed as independent particles, usually on r²SCAN's bands, and all are moved by one shift, to the chosen method's least direct gap. Excitons, local fields, phonons and spin–orbit coupling are left out. Abbe numbers are typically a quarter too high, and absorption near the edge is often only half the measured. The DFT code gives the shifted dielectric function and the gap's transitions, from few k-points, since it interpolates by k·p theory. Our own scripts work out the absorption, indices, Kane energy and a film's limiting efficiency under NREL's ASTM G173 spectrum.", "caveats": ["A shift to G₀W₀'s gap, with no excitons to draw the absorption back down, tends to make the index and its dispersion too low, most where the gap is wide."]}, "notes": ["With Pb, spin–orbit coupling could lower the edge by anything from almost nothing to about 1.2 eV, depending on which states form it, and any change that the coupling has been found to make in this crystal's gap is a guide to how much. If p, d or f levels of Pb form a band edge, spin–orbit coupling mixes them, which can brighten a weak or forbidden transition, though not one that parity forbids.", "A shift to G₀W₀'s gap, with no excitons to draw the absorption back down, tends to make the index and its dispersion too low, most where the gap is wide. Our tests of the index and the Abbe number were with HSE06's gap."], "structure": {"cell": {"a": 5.941}, "sites": [["Pb", "4a", 0, 0, 0], ["S", "4b", 0.5, 0.5, 0.5]], "relaxed_in": "r²SCAN+rVV10", "starting_structure": "a measured one from the Crystallography Open Database"}, "values": {"photon_energy_at_which_absorption_reaches_1_per_μm_in_eV": 1.03, "height_of_the_onset_of_absorption_above_the_band_gap_in_eV": 0.11, "Kane_energy_of_the_transition_across_the_least_direct_gap_in_eV": 0.91, "spread_of_the_onset_of_absorption_between_polarisations_in_eV": 0, "absorption_coefficient_at_589_nm_in_per_μm": 10.66, "limiting_solar_efficiency_of_a_film_500_nm_thick_in_%": 26.9, "refractive_index_at_589_nm": 4.38, "refractive_index_at_589_nm_if_that_lies_below_the_direct_gap": null, "long-wave_refractive_index_by_independent_particles": 3.65, "electronic_permittivity_by_independent_particles": 13.31, "birefringence_at_589_nm": 0, "birefringence_at_589_nm_if_that_lies_below_the_direct_gap": null, "long-wave_birefringence_by_independent_particles": 0, "Abbe_number": null, "band_gap_by_G₀W₀_to_which_the_spectrum_is_moved_in_eV": 0.92}, "notes_on_the_results": {"notes": ["Optical spectrum by independent particles, in the DFT code with r²SCAN+rVV10, without excitons, local fields, phonons or spin–orbit coupling. Every transition is moved up by 0.33 eV, which makes the least direct gap the same as in G₀W₀ from r²SCAN, 0.92 eV. That is also its band gap.", "The transition across r²SCAN+rVV10's least direct gap, at L, is weak: its Kane energy 2|p|²/m is 0.91 eV, as a mean over polarisations. The first one at that point whose mean Kane energy is 1 eV or more lies 1.58 eV higher.", "Averaged over polarisations, absorption reaches 1 per μm (10⁴ cm⁻¹) at 1.03 eV, which is 0.11 eV above the band gap of 0.92 eV, and 10 per μm at 2.07 eV. At 589 nm (2.10 eV) it is 11 per μm.", "Up to 8 eV, the mean ε₂ has a peak of 32 at 3.7 eV.", "With the ions held, the mean permittivity is 13.31 in the static limit, for a long-wave index of 3.65. At 589 nm the refractive index is 4.38. That photon's energy lies above the direct gap, so the index there is the real part of a complex one, and can change fast with the wavelength. The index rises by 0.4334 from 656 to 486 nm, for an Abbe number of 7.8, which doesn't count, since the crystal absorbs at or near those wavelengths.", "Sunlight (AM1.5G) offers 52.1 mA/cm² above the band gap of 0.92 eV, of which a film 500 nm thick on a mirror, with no reflection at its front, absorbs 46.4. With only the radiative loss of a perfect absorber with that gap, the film's efficiency would be 26.9%."]}, "run_times": {"this_calculation": ["G₀W₀@r²SCAN quasiparticle energies with their ground state, 6 runs (2 atoms): from 2 s (2×2×2 k-mesh, 129 bands, 100 eV screening cutoff) to 2.7 min (2×2×2 k-mesh, 1,764 bands, 600 eV screening cutoff) on 4 vCPUs (Intel Xeon), summing to 5.8 min.", "r²SCAN+rVV10 single point with band energies (2 atoms, 432 k-points, bands at 25 k-points): 2 s on 4 vCPUs (Intel Xeon).", "r²SCAN+rVV10 single point with independent-particle optics, 2 runs (2 atoms, 9×9×9 k-mesh): 4 s (1 k-point for the optics, 4 empty bands) and 9 s (11 empty bands) on 4 vCPUs (Intel Xeon).", "Together these used 24 vCPU-minutes."]}}